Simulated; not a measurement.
{"formula": "C3H10NI", "space_group": "P2_1/m", "property": "spin–orbit splittings at the band edges", "method": {"name": "r²SCAN with spin–orbit coupling", "program": "dft", "known_error": "In our tests on 11 semiconductors with no atom heavier than tellurium, r²SCAN's split-off energies were typically 5% under the measured ones (in Carrier and Wei, arXiv:cond-mat/0403409), while its gaps are usually too narrow, and its spin splittings have had only one test against measurement (Sakano et al., arXiv:1205.3005)."}, "notes": ["The bands, and so the gap, were made self-consistent with spin–orbit coupling, with no atom moved.", "The crystal has an inversion, which with time reversal keeps every level twofold, so no band's spins are split.", "The remaining notes are on the crystal's structure and ground state.", "In a crystal of molecules, the gap in r²SCAN+rVV10 was typically 35 to 45% narrower than by G₀W₀ in our tests.", "With spin–orbit coupling a gap in r²SCAN+rVV10 is usually too narrow, so it needn't be nearer the real one than the gap without."], "structure": {"cell": {"a": 5.461, "b": 8.118, "c": 6.973, "beta": 103.44}, "sites": [["C", "2e", 0.217, 0.25, 0.1285], ["C", "4f", 0.0967, 0.5988, 0.7387], ["H", "2e", 0.0921, 0.25, -0.0181], ["H", "2e", 0.1859, 0.25, 0.4149], ["H", "4f", 0.027, -0.0082, 0.2819], ["H", "4f", 0.205, 0.6035, 0.6259], ["H", "4f", 0.223, 0.5968, 0.8849], ["H", "4f", 0.3336, 0.1396, 0.1503], ["N", "2e", 0.0604, 0.25, 0.2767], ["I", "2e", 0.5389, 0.25, 0.7025]], "relaxed_in": "r²SCAN+rVV10", "starting_structure": "a measured one from the Crystallography Open Database"}, "values": {"r²SCAN_gap_without_the_coupling_eV": 5.2, "r²SCAN_gap_with_the_coupling_eV": 4.96, "valence_top_at": "Γ", "conduction_bottom_at": "Γ", "valence_spin_splitting_meV": 0, "valence_spin_splitting_coefficient_α_eV_Å": 0, "conduction_spin_splitting_meV": 0, "conduction_spin_splitting_coefficient_α_eV_Å": 0}, "ground_state": {"method": "r²SCAN+rVV10", "program": "dft", "energy_above_hull_meV_per_atom": 84, "magnetic_order": "none"}, "notes_on_the_results": {"notes": ["Without the coupling, neither edge is a threefold level that lies clear of the other bands, so no split-off energy is given."]}, "run_times": {"this_property": ["r²SCAN single point (30 atoms, 36 k-points): 7 s on 4 vCPUs (Intel Xeon).", "r²SCAN single point (30 atoms, 120 k-points): 7 s on 16 vCPUs (AMD EPYC).", "r²SCAN single point with band energies (30 atoms, 36 k-points, bands at 98 k-points): 8 s on 16 vCPUs (AMD EPYC).", "r²SCAN single point with band energies (30 atoms, 36 k-points, bands at 5 k-points): 8 s on 4 vCPUs (Intel Xeon).", "r²SCAN+SOC single point with band energies (30 atoms, 36 k-points, with a search for the band edges over many further k-points): 10 s on 16 vCPUs (AMD EPYC).", "Together these used 7.7 vCPU-minutes."]}}